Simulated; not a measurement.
{"formula": "MnAuSn", "space_group": "F-43m", "property": "phonon-limited electrical resistivity", "method": {"name": "Harmonic phonons and their coupling to each spin's electrons by linear response in PBEsol, without spin–orbit coupling, and then the Boltzmann equation with the spins held in the ground state's order, whose result our own script scales to the converged plasma energies", "program": "dft", "known_error": "It leaves out magnons and disorder of the spins, and in our tests it gave 0.24 to 0.79 times the measured resistivities of seven magnets that are ordered at 300 K, and Fe's current a polarisation of 21%, against 77% measured in a film (arXiv:2412.20531)."}, "notes": ["The mesh of phonons stands for a supercell 13 Å wide.", "The current is shared between the spins by Ziman's formula, as if only phonons scattered, and no collision flipped a spin.", "Magnons and disorder of the spins are left out. They add to the resistivity and mix the two spins' currents, the more so the nearer the ordering temperature is, which isn't calculated here. Spin–orbit coupling, which mixes the spins, is left out too, and may matter with Au.", "A magnet's phonons are interpolated plainly, with no correction from the mesh for the Fermi surface, which can put λ a fifth or more off.", "These numbers are for spins that are held in order, which can itself make directions differ. If the real crystal orders only below 300 K, or not at all, then at 300 K its current isn't polarised, and any disordered moments may scatter more than the phonons do.", "It's in PBEsol since we don't run r²SCAN's linear response on magnets.", "The remaining notes are on the crystal's structure and ground state.", "r²SCAN can give a metal moments that are too large, or that the real one lacks, and can choose the wrong order.", "r²SCAN's large moments on Mn made several metals' volumes over 5% too large in our tests."], "caution": "Some of these results are doubtful; see the notes after them.", "values": {"resistivity_300K_microohm_cm": 11, "current_weighted_mean_free_path_300K_nm": null, "currents_spin_polarisation_towards_the_majority_percent": 94, "carriers_by_spin": {"majority": {"plasma_energy_eV": 5.4, "states_at_fermi_level_per_eV_per_atom": 0.19, "electron_phonon_coupling_lambda": 0.29, "transport_electron_phonon_coupling": 0.27}, "minority": {"plasma_energy_eV": 0.5, "states_at_fermi_level_per_eV_per_atom": 0.078, "electron_phonon_coupling_lambda": 0.092, "transport_electron_phonon_coupling": 0.093}}}, "structure": {"cell": {"a": 6.344}, "sites": [["Mn", "4a", 0, 0, 0], ["Au", "4c", 0.25, 0.25, 0.25], ["Sn", "4b", 0.5, 0.5, 0.5]], "relaxed_in": "r²SCAN", "starting_structure": "a calculated one from the Materials Project"}, "measured": ["The measured Curie temperature is 570 K (quoted by Pan et al., Materials, 2019)."], "ground_state": {"method": "r²SCAN", "program": "dft", "energy_above_hull_meV_per_atom": 0, "magnetic_order": "ferromagnetic"}, "notes_on_the_results": {"notes": ["The values aren't for the structure given, but for the one to which it relaxes again in PBEsol, where its volume is 3.8% smaller. The moments within its atoms' spheres are 8% below the ground state's, and its net moment is 4.03 μB per formula unit, against the ground state's 4.21.", "The mean free path, weighted by the current, comes out at 71.4 nm, far over the 16.3 that λ_tr and the carriers' speeds give, so it isn't among the values. A few carriers with next to nowhere to scatter to probably swamp its mean, and may make the resistivity too low.", "Any mean free path isn't scaled to the converged plasma energies, and its convergence wasn't checked. With an eighth of the points on the mesh for the Fermi surface, the resistivity differs by 2%. For any spin that carries much of the current, the full mesh's density of states is within 3% of the converged one. The phonons' own mesh wasn't refined. The phonons were calculated directly at none of the wavevectors that would double the primitive cell, so an instability there could be missed."]}, "run_times": {"this_property": ["PBEsol single point (3 atoms, 5×5×5 k-mesh, spin-polarised): 5 s on 4 vCPUs (Intel Xeon).", "PBEsol relaxation, 2 runs (3 atoms, spin-polarised): 10 s (9×9×9 k-mesh, 5 steps) and 11 s (15×15×15 k-mesh, 4 steps) on 4 vCPUs (Intel Xeon).", "PBEsol DFPT electron–phonon coupling with its ground state and Boltzmann resistivity (3 atoms, 9×9×9 k-mesh, 3×3×3 q-mesh, 22×22×22 fine k- and q-mesh, spin-polarised): 4.8 min on 16 vCPUs (Intel Xeon).", "Together these used 78 vCPU-minutes."]}}